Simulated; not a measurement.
{"formula": "La2MnSi2", "space_group": "C2/m", "property": "magnetic moments under pressure", "method": {"name": "r²SCAN, from cells of slightly less and more volume with the shape and atoms relaxed, at 0 K", "program": "dft", "known_error": "In our tests of r²SCAN on three strongly magnetic metals, the net moment's fall with pressure was within 12% of the measured one in two of them, but three times too small in YFe₂, and in 29 crystals whose d ln m/d ln V was 1 or more, another meta-GGA found no magnetic order in half, and typically differed by a factor of two in the rest."}, "notes": ["The remaining notes are on the crystal's structure and ground state.", "r²SCAN can give a metal moments that are too large, or that the real one lacks, and can choose the wrong order."], "values": {"log_moment_slope_with_log_volume": 0.41, "hydrostatic_bulk_modulus_GPa": 63.6}, "structure": {"cell": {"a": 11.655, "b": 4.395, "c": 10.523, "beta": 117.61}, "sites": [["La", "4i", 0.0015, 0, 0.1712], ["La", "4i", 0.1874, 0, 0.6006], ["Mn", "4i", 0.2786, 0, 0.1328], ["Si", "4i", 0.3438, 0, 0.9291], ["Si", "4i", 0.5025, 0, 0.385]], "relaxed_in": "r²SCAN", "starting_structure": "a calculated one from the Alexandria database"}, "ground_state": {"method": "r²SCAN", "program": "dft", "energy_above_hull_meV_per_atom": 9, "magnetic_order": "antiferromagnetic"}, "notes_on_the_results": {"notes": ["With 2% less and more volume (steps of 0.02 in ln V), and the shape and atoms relaxed, in the same magnetic order, the pressure changes by +1.32 and −1.23 GPa, which is a bulk modulus of 63.6 GPa. Each 1% of volume changes a by 0.51%, b by 0.20% and c by 0.29%, and the angles too.", "The integral of the spin density's size, which is 1.03 μB per atom, changes by −0.84% when squeezed and by +0.79% when stretched, so d ln m/d ln V is 0.41."]}, "run_times": {"this_property": ["r²SCAN relaxation in a fixed cell, 7 runs (10 atoms, 432 k-points, spin-polarised): from 36 s (2 steps) to 2.6 min (4 steps) on 16 vCPUs, summing to 10 min."]}}